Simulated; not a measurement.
{"material": "amorphous SiO₂/largely crystalline HfO₂ with an oxide layer of 50% Ge and 50% Ra", "family": "dipole layers between amorphous silica and largely crystalline hafnia", "design": {"dopant": "Ra", "codopant": "Ge", "share": 50}, "added_cations_1e14_per_cm2": {"Ge": 3.63, "Ra": 3.63}, "method": "Learned potentials made this structure. NEP89 quenched the two films, and PET-MAD relaxed them, and then, with every mass set to 25 u, melted the middle of the stack at 5000 K, held it at 3200 K for 4.5 ps, cooled it to 1400 K in 9 ps and then to 100 K, and relaxed it. r²SCAN at 500 eV (PAW, Γ point, dipole correction) then relaxed it for up to 12 steps, towards 0.12 eV/Å. Atoms tagged 0 stayed where the potentials put them, and those tagged 2 moved as one body. The undoped stacks' and crystalline oxides' values were calculated beforehand in the DFT code, with the same PAW files. A threshold shift is the vacuum step of a blank, which is the same stack with a layer of HfO₂, less this stack's.", "check_against_measurements": "This method missed its check: for six elements, differences between mean shifts were 0.32 V off, where 0.25 was allowed and predicting no change gives 0.44. That supports a large change's direction, and not its size. The other quantities are unchecked. No measured shift was compared for Ge. No measured shift was compared for Ra.", "limits": "There is no silicon channel, gate metal or fixed charge, and the layer was put at the interface by hand. The potentials have no explicit long-range electrostatics. PET-MAD's energies favour large dipoles more than r²SCAN's do, so it probably exaggerates differences between layers. The slab's free faces can set its gap. The melt's height is fixed by an assumed volume for each oxide, which the added thickness mostly repeats.", "note": "This is one small glass. Its step scatters from glass to glass by 0.6 to 1.2 V, depending on the layer, so only the mean of many is a prediction. A state's shares are as the DFT code divides it among the atoms, and another division would give other shares.", "zero_of_the_shifts": "The blank only adds HfO₂ to HfO₂, which should shift nothing, yet its vacuum step lies 0.26 ± 0.05 V from that of the stack with no layer, for an unknown cause. So the zero of these shifts is unsure by about that much, and those from the blank were mostly more negative than the measured ones.", "threshold_shift_of_all_cells_V": {"mean": -0.895, "standard_error": 0.082, "cells": 118, "mean_from_the_stack_with_no_layer": -0.644}, "r2SCAN": {"vacuum_step_hafnia_less_silica_eV": -0.78, "slab_gap_eV": 3.703, "highest_filled_state_shares": {"O": 0.95, "Si": 0.0, "Hf": 0.04, "Ge": 0.0, "Ra": 0.0}, "lowest_empty_state_shares": {"O": 0.61, "Si": 0.11, "Hf": 0.01, "Ge": 0.23, "Ra": 0.04}, "threshold_shift_V": 0.012, "largest_force_left_eV_per_angstrom": 0.11, "dopants": {"Ge": {"effective_coordination_number": 3.91, "oxygen_bond_angstrom": 1.747, "share_of_its_oxygens_on_Si": 0.38, "share_of_its_oxygens_on_Hf": 0.31}, "Ra": {"effective_coordination_number": 4.7, "oxygen_bond_angstrom": 2.709, "share_of_its_oxygens_on_Si": 0.22, "share_of_its_oxygens_on_Hf": 0.67}}, "Si_O_Si_bridges": 44, "oxygens_on_one_Si": 8, "O_O_bonds": 0}, "structure_from_the_learned_potentials": {"cell_angstrom": [10.5, 10.5, 30.0], "elements": "O Si Si O O Si Si O O Si O O O O O O Si Si O O O O O Si O O O O O Si O O Si Si Si O O O O O Si O Si O O Si O Si O O O O O O Si Si Si O Si O Si O O O O O Si Si Si O O O O O Hf O O O O O Hf O Hf O Hf O O O O Hf O O O O O Hf O Hf Hf O Hf O O Hf Hf O O O O Hf O O Hf O O Hf Hf O Hf Hf O Hf Hf O O O Hf O O O O Hf O Hf O O Hf Hf O O O O O O Ge O Ra O Ge Ra Ra O O O Ge O O O O Ra Ge O O O", "tags": "10001001011011011111001100001111101001110010110010011001110010110010011122221221212122121122222112222121121211221221121211111121211221122211111111111111111111111111", "positions_angstrom": [[1.297, 2.607, 11.009], [0.858, 0.258, 6.759], [0.683, 7.931, 6.411], [0.767, 7.976, 8.041], [6.326, 3.911, 13.857], [5.648, 7.048, 6.666], [1.409, 3.101, 6.824], [4.919, 5.865, 12.651], [6.904, 7.275, 5.613], [4.367, 1.824, 11.333], [6.637, 9.553, 12.754], [8.52, 2.298, 8.287], [4.997, 1.313, 14.198], [5.005, 0.343, 11.447], [2.857, 6.079, 8.131], [1.286, 9.775, 12.335], [0.923, 5.782, 11.779], [8.653, 1.852, 12.555], [9.792, 5.866, 11.809], [2.086, 8.64, 10.172], [10.346, 3.455, 6.566], [1.143, 9.414, 5.877], [3.348, 2.366, 12.489], [10.197, 9.812, 11.812], [4.306, 6.373, 6.01], [8.108, 4.556, 7.065], [7.948, 8.412, 7.698], [8.141, 2.042, 5.813], [7.662, 1.318, 13.699], [8.088, 2.902, 9.729], [9.29, 3.895, 10.229], [1.265, 5.76, 10.204], [4.54, 7.138, 11.709], [8.178, 8.204, 6.077], [6.016, 9.57, 11.233], [1.36, 10.481, 8.282], [1.685, 6.778, 5.883], [3.528, 1.674, 9.945], [6.583, 9.71, 9.714], [1.41, 7.165, 12.422], [8.206, 0.493, 6.367], [6.148, 6.028, 7.814], [10.382, 2.934, 14.667], [6.993, 0.261, 7.462], [5.439, 3.06, 11.34], [2.106, 8.514, 11.799], [1.627, 2.932, 8.411], [8.802, 3.104, 6.89], [10.201, 9.563, 10.16], [5.395, 8.51, 7.395], [6.852, 3.969, 9.316], [9.808, 0.843, 12.129], [3.794, 6.573, 10.436], [9.749, 0.4, 6.881], [2.838, 5.842, 6.537], [2.367, 2.789, 9.793], [8.699, 5.303, 10.753], [7.396, 5.209, 11.74], [6.639, 9.308, 8.13], [1.596, 1.596, 6.191], [1.836, 2.953, 12.517], [2.412, 4.269, 6.251], [5.808, 7.942, 11.185], [7.844, 2.066, 11.102], [9.667, 7.594, 5.888], [8.064, 9.692, 5.372], [2.78, 5.646, 9.64], [0.899, 9.18, 9.132], [7.376, 5.182, 8.382], [8.299, 6.101, 9.397], [1.209, 2.366, 13.867], [3.246, 4.147, 9.958], [4.589, 6.525, 22.816], [4.259, 8.274, 24.627], [3.11, 10.024, 24.201], [7.068, 4.775, 24.581], [6.941, 6.528, 19.475], [9.512, 8.277, 24.625], [7.111, 10.028, 22.622], [9.754, 6.337, 19.062], [0.447, 1.275, 23.095], [9.635, 10.345, 19.472], [5.704, 4.774, 23.103], [8.665, 8.286, 21.004], [3.114, 3.024, 24.199], [1.816, 4.78, 24.577], [1.515, 5.697, 17.897], [7.116, 6.519, 22.62], [6.299, 2.661, 16.253], [8.071, 10.131, 20.678], [4.587, 3.025, 22.808], [4.585, 10.027, 22.817], [9.838, 6.528, 22.812], [1.814, 1.275, 24.567], [9.511, 4.78, 24.628], [4.766, 9.651, 19.45], [5.908, 5.664, 16.474], [8.367, 6.525, 24.204], [5.702, 1.277, 23.106], [9.509, 1.27, 24.623], [8.365, 3.026, 24.21], [5.389, 8.359, 21.027], [1.861, 3.029, 22.615], [3.2, 2.009, 21.04], [6.762, 3.007, 20.294], [7.117, 3.025, 22.623], [0.872, 1.416, 20.974], [9.837, 3.029, 22.819], [3.092, 0.146, 20.119], [9.746, 1.109, 17.665], [9.831, 10.025, 22.806], [7.07, 8.274, 24.573], [10.146, 5.347, 17.104], [1.861, 10.022, 22.614], [1.866, 6.524, 22.615], [9.956, 2.98, 20.413], [8.492, 6.356, 20.615], [4.256, 1.279, 24.627], [5.057, 6.517, 20.252], [3.113, 6.524, 24.203], [0.449, 4.738, 20.975], [6.67, 0.768, 17.312], [1.337, 6.232, 19.861], [5.702, 4.692, 21.061], [5.819, 3.778, 18.658], [9.726, 6.919, 16.112], [0.452, 4.779, 23.1], [8.411, 10.343, 16.959], [1.818, 8.277, 24.572], [10.44, 2.89, 18.533], [1.087, 8.17, 20.449], [8.365, 10.024, 24.203], [7.067, 1.279, 24.582], [1.092, 10.091, 19.907], [4.551, 7.913, 18.597], [4.258, 4.77, 24.622], [0.451, 8.278, 23.097], [5.699, 8.276, 23.103], [3.818, 3.748, 15.348], [5.364, 1.515, 20.935], [8.373, 4.252, 20.482], [8.413, 1.65, 20.93], [1.097, 0.201, 18.003], [2.999, 3.061, 19.604], [5.916, 4.439, 12.266], [0.21, 4.335, 15.398], [2.733, 2.159, 17.237], [9.334, 3.116, 13.365], [5.228, 2.942, 14.829], [3.455, 6.305, 16.121], [7.629, 7.837, 17.362], [3.611, 8.285, 12.42], [1.64, 4.592, 12.606], [4.776, 0.431, 17.867], [6.384, 0.203, 14.066], [6.341, 9.903, 15.576], [10.063, 1.85, 15.813], [3.234, 5.938, 20.028], [8.317, 4.564, 17.187], [8.348, 7.023, 13.883], [6.628, 4.267, 17.211], [9.313, 8.749, 12.543], [6.782, 9.956, 19.154], [7.795, 1.956, 18.447]]}, "structure_after_r2SCAN": {"cell_angstrom": [10.5, 10.5, 30.0], "elements": "O Si Si O O Si Si O O Si O O O O O O Si Si O O O O O Si O O O O O Si O O Si Si Si O O O O O Si O Si O O Si O Si O O O O O O Si Si Si O Si O Si O O O O O Si Si Si O O O O O Hf O O O O O Hf O Hf O Hf O O O O Hf O O O O O Hf O Hf Hf O Hf O O Hf Hf O O O O Hf O O Hf O O Hf Hf O Hf Hf O Hf Hf O O O Hf O O O O Hf O Hf O O Hf Hf O O O O O O Ge O Ra O Ge Ra Ra O O O Ge O O O O Ra Ge O O O", "tags": "10001001011011011111001100001111101001110010110010011001110010110010011122221221212122121122222112222121121211221221121211111121211221122211111111111111111111111111", "positions_angstrom": [[1.235, 2.581, 10.991], [0.858, 0.258, 6.759], [0.683, 7.931, 6.411], [0.767, 7.976, 8.041], [6.189, 3.844, 13.853], [5.648, 7.048, 6.666], [1.409, 3.101, 6.824], [4.909, 5.887, 12.63], [6.904, 7.275, 5.613], [4.33, 1.807, 11.333], [6.586, 9.493, 12.698], [8.52, 2.298, 8.287], [4.911, 1.269, 13.97], [4.967, 0.318, 11.384], [2.857, 6.079, 8.131], [1.237, 9.758, 12.321], [0.86, 5.78, 11.76], [8.575, 1.782, 12.539], [9.739, 5.87, 11.826], [2.087, 8.66, 10.161], [10.346, 3.455, 6.566], [1.143, 9.414, 5.877], [3.286, 2.393, 12.447], [10.155, 9.783, 11.779], [4.306, 6.373, 6.01], [8.108, 4.556, 7.065], [7.948, 8.412, 7.698], [8.141, 2.042, 5.813], [7.607, 1.206, 13.679], [8.065, 2.887, 9.736], [9.255, 3.871, 10.267], [1.189, 5.743, 10.171], [4.489, 7.138, 11.683], [8.178, 8.204, 6.077], [5.971, 9.545, 11.186], [1.36, 10.481, 8.282], [1.685, 6.778, 5.883], [3.486, 1.657, 9.941], [6.603, 9.717, 9.699], [1.403, 7.15, 12.373], [8.206, 0.493, 6.367], [6.148, 6.028, 7.814], [10.287, 2.816, 14.652], [6.993, 0.261, 7.462], [5.398, 3.046, 11.297], [2.084, 8.514, 11.79], [1.627, 2.932, 8.411], [8.802, 3.104, 6.89], [10.185, 9.559, 10.124], [5.395, 8.51, 7.395], [6.852, 3.969, 9.316], [9.747, 0.805, 12.09], [3.701, 6.56, 10.448], [9.749, 0.4, 6.881], [2.838, 5.842, 6.537], [2.333, 2.773, 9.808], [8.657, 5.281, 10.784], [7.341, 5.176, 11.747], [6.639, 9.308, 8.13], [1.596, 1.596, 6.191], [1.76, 2.94, 12.505], [2.412, 4.269, 6.251], [5.724, 7.932, 11.062], [7.783, 2.02, 11.078], [9.667, 7.594, 5.888], [8.064, 9.692, 5.372], [2.713, 5.629, 9.637], [0.899, 9.18, 9.132], [7.376, 5.182, 8.382], [8.29, 6.083, 9.413], [1.126, 2.31, 13.827], [3.196, 4.142, 9.967], [4.289, 6.318, 22.748], [3.959, 8.067, 24.559], [2.81, 9.818, 24.133], [6.768, 4.568, 24.513], [6.649, 6.312, 19.414], [9.212, 8.07, 24.556], [6.81, 9.821, 22.554], [9.466, 6.132, 19.034], [0.146, 1.068, 23.027], [9.37, 10.17, 19.409], [5.403, 4.567, 23.035], [8.406, 8.084, 20.965], [2.813, 2.817, 24.131], [1.515, 4.573, 24.509], [1.215, 5.578, 17.858], [6.816, 6.312, 22.552], [6.056, 2.486, 16.195], [7.809, 9.926, 20.611], [4.286, 2.818, 22.74], [4.285, 9.82, 22.749], [9.537, 6.321, 22.743], [1.514, 1.068, 24.499], [9.211, 4.573, 24.56], [4.493, 9.483, 19.381], [5.702, 5.474, 16.413], [8.066, 6.318, 24.136], [5.401, 1.07, 23.038], [9.209, 1.064, 24.555], [8.065, 2.819, 24.141], [5.091, 8.168, 20.967], [1.561, 2.822, 22.547], [2.888, 1.806, 20.975], [6.467, 2.808, 20.223], [6.816, 2.818, 22.555], [0.588, 1.203, 20.913], [9.537, 2.822, 22.751], [2.802, -0.044, 20.033], [9.539, 0.906, 17.578], [9.531, 9.818, 22.738], [6.77, 8.067, 24.505], [9.861, 5.218, 17.051], [1.561, 9.815, 22.546], [1.565, 6.317, 22.547], [9.66, 2.765, 20.362], [8.186, 6.148, 20.552], [3.955, 1.072, 24.559], [4.77, 6.33, 20.187], [2.813, 6.317, 24.134], [0.175, 4.512, 20.914], [6.402, 0.622, 17.294], [1.044, 6.034, 19.811], [5.396, 4.495, 21.0], [5.546, 3.621, 18.598], [9.367, 6.756, 16.069], [0.152, 4.572, 23.032], [8.14, 10.233, 16.881], [1.518, 8.07, 24.503], [10.179, 2.643, 18.502], [0.816, 7.981, 20.369], [8.064, 9.817, 24.135], [6.767, 1.072, 24.514], [0.821, 9.892, 19.814], [4.315, 7.738, 18.523], [3.957, 4.564, 24.554], [0.15, 8.071, 23.028], [5.399, 8.069, 23.035], [3.6, 3.594, 15.25], [5.071, 1.305, 20.862], [8.084, 4.045, 20.445], [8.142, 1.43, 20.909], [0.838, -0.037, 17.903], [2.703, 2.884, 19.57], [5.851, 4.414, 12.267], [0.089, 4.187, 15.428], [2.454, 2.013, 17.14], [9.238, 3.037, 13.36], [5.038, 2.849, 14.753], [3.217, 6.144, 16.241], [7.231, 7.675, 17.309], [3.594, 8.309, 12.397], [1.552, 4.573, 12.582], [4.499, 0.224, 17.786], [6.271, 0.146, 14.005], [6.087, 9.818, 15.482], [9.981, 1.669, 15.742], [2.956, 5.766, 19.9], [8.102, 4.301, 17.163], [8.114, 7.077, 13.816], [6.404, 4.083, 17.163], [9.271, 8.7, 12.458], [6.51, 9.778, 19.103], [7.478, 1.807, 18.458]]}, "run_times": ["melt and quench of 2 cells with the learned potential PET-MAD, 64 runs (164 atoms): 2,034 to 4,594 s each on 4 vCPUs (AMD EPYC, Intel Xeon).", "r²SCAN relaxation, 128 runs (164 atoms): 271 to 3,019 s each on 16 vCPUs (AMD EPYC, Intel Xeon).", "HSE06 single point, 4 runs (164 atoms): 438 to 837 s each on 16 vCPUs (AMD EPYC, Intel Xeon)."]}